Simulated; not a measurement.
{"formula": "Mn2Sn", "space_group": "Pnma", "property": "orbital make-up of the electronic states", "method": {"name": "r²SCAN, with Löwdin's projections of the states", "program": "our DFT code", "known_error": "In our tests on 61 crystals, our DFT code and VASP agreed within 0.05 eV on a centre and 1 point on a share nine times in ten, but another choice of orbitals often changes a share by 10 to 60% of itself, and typically moves a centre by 0.1 eV, or by 0.3 for an early metal's d and 0.7 for a metal's p."}, "notes": ["Our DFT code projects the states on free atoms' orbitals, made orthogonal by Löwdin's method, and our own script averages over energy, so counts and shares are approximate.", "A shell's centre is the mean energy of the middle 80% of its filled states, over all its element's atoms, and its marks are the means around their 10% and 90% points. Its count includes its share of the bonds, so a formally empty shell has one too.", "Energies are from the Fermi level, and states are counted down to −12 eV, or −17 for Sn 5s and Sn 5p. A shell may have gaps between its marks, so its centre is a mean and needn't be a level. Weight in a distant band can pull a mark far out, and the centre too.", "Densities of states are of both spins, and are converged to about 5%, except beside narrow peaks and in dips. Those at the Fermi level are averaged over about 0.1 eV, so beside a steep edge they take in its tail.", "The rest of the states lies in shells that aren't named, such as most elements' outer s, or in no orbital, as between the atoms. Most metals' empty p shells aren't projected on, so their neighbours' counts and shares take in part of that weight.", "These states are calculated without spin–orbit coupling, which would split Sn 5p.", "The remaining notes are on the crystal's structure and ground state.", "A non-collinear magnetic order, of which none was calculated, may be lower.", "r²SCAN can give a metal moments that are too large, or that the real one lacks, and can choose the wrong order.", "r²SCAN's large moments on Mn made several metals' volumes over 5% too large in our tests."], "caution": "The crystal's structure or ground state is in some doubt; see the notes after the results.", "structure": {"cell": {"a": 5.761, "b": 4.146, "c": 8.657}, "sites": [["Mn", "4c", 0.0954, 0.25, 0.2417], ["Mn", "4c", 0.139, 0.25, 0.5712], ["Sn", "4c", 0.1581, 0.25, 0.898]], "relaxed_in": "r²SCAN", "starting_structure": "a calculated one from the Open Quantum Materials Database"}, "values": {"filled_shells": {"Mn 3d": {"electrons_per_atom": 5.7, "centre_eV": -2.97, "lower_mark_eV": -4.4, "upper_mark_eV": -1.0}, "Sn 5s": {"electrons_per_atom": 1.5, "centre_eV": -8.22, "lower_mark_eV": -10.3, "upper_mark_eV": -3.2}, "Sn 5p": {"electrons_per_atom": 3.3, "centre_eV": -3.61, "lower_mark_eV": -6.6, "upper_mark_eV": -0.9}}, "states_at_the_fermi_level_per_eV_per_atom": 0.68, "mean_states_per_eV_per_atom_in_ranges_from_the_fermi_level": {"−1.5 to 0 eV": 0.59, "−0.3 to 0 eV": 0.61, "0 to 0.3 eV": 0.62, "0 to 1.5 eV": 0.7}, "shares_at_the_fermi_level_percent": {"Mn 3d": 69, "Sn 5p": 14, "Sn 5s": 2, "the rest": 14}, "states_at_the_fermi_level_per_eV_per_atom_of_its_element": {"Mn 3d": 0.71, "Sn 5s": 0.04, "Sn 5p": 0.29}}, "ground_state": {"method": "r²SCAN", "program": "our DFT code", "energy_above_hull_meV_per_atom": 47, "magnetic_order": "antiferromagnetic"}, "notes_on_the_results": {"notes": ["Within 1.5 eV of the Fermi level the density of states, per eV and atom and averaged over about 0.1 eV, is highest (1.03) at the upper end of that range. Within 1.5 eV of the Fermi level it is lowest (0.52) at +0.40 eV.", "The remaining notes are on the crystal's structure and ground state.", "In its magnetic order, a distortion shifts atoms by up to 0.03 Å, which is averaged out in the structure that is given."]}, "run_times": {"this_property": ["Our DFT code, r²SCAN single point with density of states (24 atoms, 108 k-points, 768-point k-mesh for the density of states, spin-polarised): 5.5 min on 16 vCPUs (AMD EPYC)."]}}